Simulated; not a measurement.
{"formula": "ErFe4B", "space_group": "P6/mmm", "property": "phonon-limited electrical resistivity", "method": {"name": "Harmonic phonons and their coupling to each spin's electrons by linear response in PBEsol, without spin–orbit coupling, and then the Boltzmann equation with the spins held in the ground state's order, whose result our own script scales to the converged plasma energies", "program": "our DFT code", "known_error": "It leaves out magnons and disorder of the spins, and in our tests it gave 0.24 to 0.79 times the measured resistivities of seven magnets that are ordered at 300 K, and Fe's current a polarisation of 21%, against 77% measured in a film (arXiv:2412.20531), but no crystal in those tests has 4f moments."}, "notes": ["The mesh of phonons stands for a supercell 14 Å wide.", "The resistivity that is given without an axis is the inverse of the conductivity's mean over directions, any mean free path is a mean too, and each plasma energy a root mean square.", "Magnons and disorder of the spins are left out. They add to the resistivity and mix the two spins' currents, the more so the nearer the ordering temperature is, which isn't calculated here. The 4f electrons of Er are held in the core, so their moments neither scatter the carriers here nor count in telling which spin is the majority.", "A magnet's phonons are interpolated plainly, with no correction from the mesh for the Fermi surface, which can put λ a fifth or more off.", "These numbers are for spins that are held in order, which can itself make directions differ. If the real crystal orders only below 300 K, or not at all, then at 300 K its current isn't polarised, and any disordered moments may scatter more than the phonons do.", "It's in PBEsol since we don't run r²SCAN's linear response on magnets.", "The remaining notes are on the crystal's structure and ground state.", "Er is calculated as trivalent, with its 4f electrons held in the core, so their moment and levels are left out. Its PAW file is pslibrary's, regenerated with an added f projector that was set by agreement with VASP.", "r²SCAN puts the magnetic metals Cr, Fe and Co too low in energy beside many of their compounds, so one that has been made can seem unstable, most of all where that element is among its competing phases.", "r²SCAN can give a metal moments that are too large, or that the real one lacks, and can choose the wrong order."], "caution": "Some of these results are doubtful; see the notes after them.", "values": {"resistivity_300K_microohm_cm": 31, "resistivity_by_axis_300K_microohm_cm": {"a": 35, "c": 26}, "current_weighted_mean_free_path_300K_nm": 6.3, "currents_spin_polarisation_towards_the_majority_percent": 71, "largest_size_of_that_polarisation_along_any_direction_percent": 82, "carriers_by_spin": {"majority": {"plasma_energy_eV": 2.8, "states_at_fermi_level_per_eV_per_atom": 0.31, "electron_phonon_coupling_lambda": 0.23, "transport_electron_phonon_coupling": 0.25}, "minority": {"plasma_energy_eV": 1.9, "states_at_fermi_level_per_eV_per_atom": 0.49, "electron_phonon_coupling_lambda": 0.67, "transport_electron_phonon_coupling": 0.69}}}, "structure": {"cell": {"a": 5.037, "c": 7.04}, "sites": [["Er", "1a", 0, 0, 0], ["Er", "1b", 0, 0, 0.5], ["Fe", "2c", "1/3", "2/3", 0], ["Fe", "6i", 0.5, 0, 0.285], ["B", "2d", "1/3", "2/3", 0.5]], "relaxed_in": "r²SCAN", "starting_structure": "a measured one from the Crystallography Open Database"}, "ground_state": {"method": "r²SCAN", "program": "our DFT code", "energy_above_hull_meV_per_atom": 19, "magnetic_order_without_4f_moments": "ferromagnetic"}, "notes_on_the_results": {"notes": ["The values aren't for the structure given, but for the one to which it relaxes again in PBEsol, where its volume is 5.3% smaller. The moments within its atoms' spheres are 25% below the ground state's, and its net moment is 6.95 μB per formula unit, against the ground state's 8.38.", "The current is shared between the spins by Ziman's formula, as if only phonons scattered, and no collision flipped a spin. Its polarisation is then +71% in the mean over directions, and runs from +63% to +82% with the direction.", "Any mean free path isn't scaled to the converged plasma energies, and its convergence wasn't checked. With an eighth of the points on the mesh for the Fermi surface, the resistivity differs by up to 11%. For a spin that carries much of the current, the density of states on the mesh for the Fermi surface is 5% below the converged one, so λ is probably about as much too low. The phonons' own mesh wasn't refined. At q = (0.5, 0, 0) and q = (0.5, 0, 0.5) in the reciprocal axes of the cell that is given, where a distortion would double the primitive cell, the phonons are merely interpolated, so an instability there could be missed."]}, "run_times": {"this_property": ["Our DFT code, PBEsol single point, 2 runs (12 atoms, spin-polarised): 15 s (100 k-points) and 43 s (700 k-points) on 4 vCPUs (Intel Xeon).", "Our DFT code, PBEsol relaxation (12 atoms, 384 k-points, spin-polarised, 7 steps): 44 s on 16 vCPUs (Intel Xeon).", "Our DFT code, PBEsol DFPT electron–phonon coupling with its ground state and Boltzmann resistivity (12 atoms, 144 k-points, 18-point q-mesh, 3,888-point fine k- and q-mesh, spin-polarised): 65 min on 60 vCPUs (Intel Xeon).", "Together these used 65 vCPU-hours."]}}